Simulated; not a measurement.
{"material": "LiAg2In", "space_group": "Fm-3m (225)", "method": "Plane-wave PAW DFT in our DFT code, on a perfect, fully ordered crystal, which may really be disordered, or stable only at another pressure or temperature. The main method, r²SCAN, relaxed it at 0 K within its space group, and searched its primitive cell for a lower electronic or magnetic state. Its Fermi surface is in r²SCAN, PBEsol, LAK (the meta-GGA of Lebeda, Aschebrock and Kümmel), HSE06 and r²SCAN with spin–orbit coupling, all from that structure and any moments, with no further search. Spin–orbit coupling is left out unless it's named. The interpolated bands were cut into sheets at a row of energies, for a thermal mean at 295 K, and Chambers's formula was summed over the electrons' semiclassical orbits on them, without magnetic breakdown. Except in any section on phonons, the scattering isn't calculated. Every state is assumed to have either the same mean free path λ or the same relaxation time, whose size then cancels from the weak-field Hall coefficient.", "definitions": "The Hall tensor R is that of E = (R B) × J, and is negative for electrons. Its mean is a third of its trace. The Hall density is 1/|eR|, from that mean, and counts the carriers only for a single round pocket. ρλ is the resistivity times an equal path, and its mean is that of the mean conductivity. The Hall mobility is the size of the mean R over the mean resistivity, so in an anisotropic metal it mixes directions. It's left out where the anisotropy is extreme, or puts it above the mobility for every choice of axes. The ballistic conductance is per area of the named plane. x lies along a, y in the plane of a and b, and z at right angles to both.", "tests": "Our tests, as shares of a Hall tensor's largest component (or of 0.5e-10 m³/C, if that is more), for assumed scattering: in the main method, finer meshes and sheets moved about 4,000 metals' tensors at 0 K by a median 0.3%, about one in 100 by over 10%, and the worst by 56%. Our own sum over the triangles stands in for the orbits where the usual sheets failed, where ρλ differs over tenfold between directions, or where the tensors at 0 and 295 K lie very far apart. In PBEsol, VASP with BoltzTraP2 repeated 131 cells of up to 8 atoms within a median 2.5% for equal paths and 5% for equal times, though a tenth were over about 20% off, and the worst 73%. The finer settings moved the mean transverse magnetoresistance at 100 T nm by a median 0.3% of itself and up to 20%, where it's over 0.001%. HSE06's k-mesh is twice as coarse as the others', and neither it nor the phonons' meshes were tested.", "lab_check": "Our Hall coefficients missed their lab check, which was fixed beforehand for equal paths. In 15 nonmagnetic compounds at room temperature, two of them silicides and none an aluminide, the main method's differed from the measured ones by a median 59%, with one sign wrong, and 5 of 14 elements' signs were wrong too. For equal times the compounds' differed by 57%, with no sign wrong. With the phonons' own scattering they differed by 39%, with no sign wrong, in the 14 that gave a value. Most of the measurements are of films or were read off figures, and three doubtful ones were left out. Other studies of three of our worst misses, which we looked for only afterwards, differ from those used by up to tenfold and lie nearer to ours, so these figures may overstate our errors up to twofold.", "series": ["Crystals in Fm-3m with 2 Ag, 1 In and 1 X in the primitive cell: Hall coefficients", "Crystals in Fm-3m with 2 Ag, 1 Li and 1 X in the primitive cell: Hall coefficients"], "doubts": ["Some of these results are doubtful; see the notes after them."], "with_the_phonons'_scattering": {"method": "The linearised Boltzmann equation was solved at 295 K, at each functional's own 0 K lattice and without spin–orbit coupling, with harmonic phonons and their couplings from density-functional perturbation theory. It leaves out thermal expansion, anharmonicity, defects and all other scattering. The mean free path is ρλ over the resistivity, averaged over three axes.", "by_method": {"r²SCAN": {"Hall_coefficient_1e-10_m3_C": 0.598, "resistivity_uohm_cm": 7.35, "mean_free_path_nm": 12.9, "Hall_mobility_cm2_V_s": 8.1, "cell_lengths_A": [6.572, 6.572, 6.572]}, "PBEsol": {"Hall_coefficient_1e-10_m3_C": 0.567, "resistivity_uohm_cm": 6.87, "mean_free_path_nm": 13.6, "Hall_mobility_cm2_V_s": 8.3, "cell_lengths_A": [6.506, 6.506, 6.506]}, "RPBE": {"Hall_coefficient_1e-10_m3_C": 0.585, "resistivity_uohm_cm": 8.95, "mean_free_path_nm": 11.3, "Hall_mobility_cm2_V_s": 6.5, "cell_lengths_A": [6.744, 6.744, 6.744]}}, "the_resistivity's_lab_check": "This method missed its lab check. At room temperature the main method differed from the measured phonon-limited resistivities of 10 compounds by a factor of 1.6 on average (7 too low). Studies of one compound can differ by 70%. It differed from 16 less certain values, most of which include defects' resistance, by a factor of 1.9 on average (15 too low)."}, "Hall_coefficient_at_295_K_for_assumed_scattering_1e-10_m3_C": {"r²SCAN": {"equal_mean_free_paths": 0.642, "equal_relaxation_times": 0.654}, "PBEsol": {"equal_mean_free_paths": 0.638, "equal_relaxation_times": 0.677}, "LAK": {"equal_mean_free_paths": 0.66, "equal_relaxation_times": 0.591}, "HSE06": {"equal_mean_free_paths": 0.648, "equal_relaxation_times": 0.623}, "r²SCAN with spin–orbit coupling": {"equal_mean_free_paths": 0.648, "equal_relaxation_times": 0.634}}, "its_mean_for_equal_paths": {"sign": "All 5 methods with a value have it positive, though they share that assumption.", "range_across_methods_1e-10_m3_C": 0.022, "as_percent_of_their_mean_size": 3.4}, "from_that_mean": {"r²SCAN": {"sign": "as of holes", "Hall_density_1e22_per_cm3": 9.72, "Hall_density_per_atom": 1.73, "Hall_mobility_for_each_nm_of_path_cm2_V_s": 0.675}, "PBEsol": {"sign": "as of holes", "Hall_density_1e22_per_cm3": 9.78, "Hall_density_per_atom": 1.74, "Hall_mobility_for_each_nm_of_path_cm2_V_s": 0.669}, "LAK": {"sign": "as of holes", "Hall_density_1e22_per_cm3": 9.46, "Hall_density_per_atom": 1.68, "Hall_mobility_for_each_nm_of_path_cm2_V_s": 0.697}, "HSE06": {"sign": "as of holes", "Hall_density_1e22_per_cm3": 9.63, "Hall_density_per_atom": 1.71, "Hall_mobility_for_each_nm_of_path_cm2_V_s": 0.684}, "r²SCAN with spin–orbit coupling": {"sign": "as of holes", "Hall_density_1e22_per_cm3": 9.63, "Hall_density_per_atom": 1.71, "Hall_mobility_for_each_nm_of_path_cm2_V_s": 0.679}}, "by_band_in_r²SCAN_for_equal_paths": {"about": "The bands near the Fermi level, upwards in energy, but for those with next to no part. Two that a screw axis sticks together on a face of the zone count as one.", "bands": [{"percent_of_the_conductivity": 14.2, "part_of_the_mean_Hall_coefficient_1e-10_m3_C": 0.51}, {"percent_of_the_conductivity": 43.6, "part_of_the_mean_Hall_coefficient_1e-10_m3_C": 0.46}, {"percent_of_the_conductivity": 42.2, "part_of_the_mean_Hall_coefficient_1e-10_m3_C": -0.328}]}, "magnetoresistance": {"about": "The rise of the resistivity in a field, in % and to no finer than 0.001, for equal paths. It depends only on the field times the path. A mean is over fields and currents along x, y and z. These values have no lab check.", "transverse_mean": {"r²SCAN": {"100 T nm": 0.83, "1000 T nm": 21.0}, "PBEsol": {"100 T nm": 0.8, "1000 T nm": 21.0}, "LAK": {"100 T nm": 0.86, "1000 T nm": 20.0}, "HSE06": {"100 T nm": 0.87, "1000 T nm": 21.0}, "r²SCAN with spin–orbit coupling": {"100 T nm": 0.76, "1000 T nm": 20.0}}, "longitudinal_mean": {"r²SCAN": {"100 T nm": 0.32, "1000 T nm": 9.6}, "PBEsol": {"100 T nm": 0.3, "1000 T nm": 9.6}, "LAK": {"100 T nm": 0.29, "1000 T nm": 9.3}, "HSE06": {"100 T nm": 0.3, "1000 T nm": 9.5}, "r²SCAN with spin–orbit coupling": {"100 T nm": 0.25, "1000 T nm": 9.4}}}, "Fermi_surface": {"r²SCAN": {"rho_lambda_1e-16_ohm_m2": 9.52, "mean_speed_1e5_m_s": 13.4, "ballistic_conductance_1e15_S_m2": {"(001)": 0.801, "(110)": 0.771, "(111)": 0.798}}, "PBEsol": {"rho_lambda_1e-16_ohm_m2": 9.54, "mean_speed_1e5_m_s": 12.8, "ballistic_conductance_1e15_S_m2": {"(001)": 0.799, "(110)": 0.77, "(111)": 0.796}}, "LAK": {"rho_lambda_1e-16_ohm_m2": 9.47, "mean_speed_1e5_m_s": 13.6, "ballistic_conductance_1e15_S_m2": {"(001)": 0.803, "(110)": 0.775, "(111)": 0.803}}, "HSE06": {"rho_lambda_1e-16_ohm_m2": 9.48, "mean_speed_1e5_m_s": 14.7, "ballistic_conductance_1e15_S_m2": {"(001)": 0.803, "(110)": 0.774, "(111)": 0.802}}, "r²SCAN with spin–orbit coupling": {"rho_lambda_1e-16_ohm_m2": 9.54, "mean_speed_1e5_m_s": 13.4, "ballistic_conductance_1e15_S_m2": {"(001)": 0.797, "(110)": 0.77, "(111)": 0.797}}}, "at_0_K": {"Hall_coefficient_1e-10_m3_C": {"r²SCAN": {"equal_mean_free_paths": 0.642, "equal_relaxation_times": 0.653}}, "largest_change_of_a_component_with_finer_meshes_and_sheets_in_r²SCAN": {"equal_mean_free_paths": {"1e-10_m3_C": 0.001, "percent_of_the_largest_component": 0.1}, "equal_relaxation_times": {"1e-10_m3_C": 0.001, "percent_of_the_largest_component": 0.1}}}, "copper_calculated_likewise": {"Hall_coefficient_at_295_K_1e-10_m3_C": {"with_the_phonons'_scattering": {"r²SCAN": -0.399, "PBEsol": -0.389, "RPBE": -0.477}, "equal_mean_free_paths": {"r²SCAN": -0.357, "PBEsol": -0.358, "LAK": -0.35, "HSE06": -0.375}, "equal_relaxation_times": {"r²SCAN": -0.452, "PBEsol": -0.453, "LAK": -0.444, "HSE06": -0.472}}, "transverse_magnetoresistance_at_100_T_nm_percent": {"r²SCAN": 0.027, "PBEsol": 0.027, "LAK": 0.027, "HSE06": 0.028}}, "structure_in_r²SCAN": {"conventional_cell": {"lengths_A": [6.5725, 6.5725, 6.5725], "angles_deg": [90.0, 90.0, 90.0]}, "primitive_vectors_A": [[0.0, 3.2862, 3.2862], [3.2862, 0.0, 3.2862], [3.2862, 3.2862, 0.0]], "fractional_sites": [["Li", 0.0, 0.0, 0.0], ["Ag", 0.25, 0.25, 0.25], ["Ag", 0.75, 0.75, 0.75], ["In", 0.5, 0.5, 0.5]]}, "notes_on_the_results": {"doubts": ["In HSE06 the program warned of a possible lower state, with a gap or unpaired spins, though true metals can get that warning too. None was searched for."]}, "run_times": ["r²SCAN relaxation of the crystal, with a search for lower electronic states, in our DFT code (4 atoms): 31 s on 32 vCPUs (Intel Xeon).", "r²SCAN Fermi sheets at 295 K, with their orbits in a magnetic field, in our DFT code (4 atoms): 212 s on 16 vCPUs (Intel Xeon).", "r²SCAN Fermi sheets at 0 K, with their orbits in a magnetic field, in our DFT code, 2 runs (4 atoms): 16 to 55 s each on 16 vCPUs (AMD EPYC, Intel Xeon).", "PBEsol Fermi sheets at 295 K, with their orbits in a magnetic field, in our DFT code (4 atoms): 152 s on 16 vCPUs (Intel Xeon).", "LAK Fermi sheets at 295 K, with their orbits in a magnetic field, in our DFT code (4 atoms): 225 s on 16 vCPUs (Intel Xeon).", "HSE06 Fermi sheets at 295 K, with their orbits in a magnetic field, in our DFT code (4 atoms): 193 s on 16 vCPUs (Intel Xeon).", "r²SCAN with spin–orbit coupling Fermi sheets at 295 K, with their orbits in a magnetic field, in our DFT code (4 atoms): 72 s on 16 vCPUs (AMD EPYC 9R45).", "r²SCAN phonons and their Hall coefficient, in our DFT code (4 atoms): 440 s on 32 vCPUs (AMD EPYC).", "PBEsol relaxation of the crystal, with a search for lower electronic states, in our DFT code (4 atoms): 25 s on 32 vCPUs (AMD EPYC 9755).", "PBEsol phonons and their Hall coefficient, in our DFT code (4 atoms): 386 s on 32 vCPUs (AMD EPYC).", "RPBE relaxation of the crystal, with a search for lower electronic states, in our DFT code (4 atoms): 51 s on 32 vCPUs (Intel Xeon).", "RPBE phonons and their Hall coefficient, in our DFT code (4 atoms): 327 s on 32 vCPUs (AMD EPYC)."]}